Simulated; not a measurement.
{"formula": "GdAl2", "space_group": "Fd-3m", "property": "formation and cohesive energy", "units": {"formation energy": "eV per atom", "cohesive energy": "eV per atom"}, "notes": ["These energies are for 0 K, without zero-point motion, and without spin–orbit coupling unless their method names it.", "The starting structure is a calculated one from the Materials Project, with 6 atoms in the primitive cell.", "Each ground state has the lowest of a few collinear magnetic orders, which needn't be the real crystal's.", "A method without structure_from relaxed the crystal itself. Its time sums all of its runs on this crystal, with any search of magnetic orders. A method with structure_from starts from that ground state, whose runs its time leaves out, and so does one with relaxed_again_from, which then relaxes the crystal by its own method. Runs on elements and free atoms, which many crystals share, are mostly left out too. Machines differ, so like runs' times can differ severalfold. K-points are counted before symmetry."], "calculated": {"the local density approximation": [{"method": "LDA", "program": "our DFT code", "notes": ["Its formation energy is from hcp Gd (space group P6_3/mmc, antiferromagnetic in LDA, unlike the real metal) and fcc Al (space group Fm-3m).", "Its PAW files were made for PBE, and in tests two programs' LDA formation energies typically differed by 0.01 eV per atom, and by 0.02 in oxides."], "values": {"formation energy": -0.548}, "magnetic_order": "ferromagnetic", "vCPU_hours": 0.44, "longest_run": "Our DFT code, LDA relaxation (24 atoms, 256 k-points, spin-polarised, 4 steps): 30 s on 16 vCPUs (AMD EPYC)"}], "GGAs": [{"method": "AM05", "program": "VASP 6.6.1", "values": {"formation energy": -0.539}, "magnetic_order": "ferromagnetic", "notes_on_the_results": {"notes": ["Its formation energy is from hcp Gd (space group P6_3/mmc, antiferromagnetic in AM05, unlike the real metal) and fcc Al (space group Fm-3m)."]}}, {"method": "BLYP", "program": "our DFT code", "notes": ["Its formation energy is from hcp Gd (space group P6_3/mmc, antiferromagnetic in BLYP, unlike the real metal) and fcc Al (space group Fm-3m)."], "values": {"formation energy": -0.523}, "magnetic_order": "ferromagnetic", "vCPU_hours": 0.48, "longest_run": "Our DFT code, BLYP single point (24 atoms, 216 k-points, spin-polarised): 37 s on 16 vCPUs (AMD EPYC)"}, {"method": "PBE", "program": "our DFT code", "notes": ["Its formation energy is from hcp Gd (space group P6_3/mmc, antiferromagnetic in PBE, unlike the real metal) and fcc Al (space group Fm-3m)."], "values": {"formation energy": -0.531}, "magnetic_order": "ferromagnetic", "vCPU_hours": 0.56, "longest_run": "Our DFT code, PBE relaxation (24 atoms, 256 k-points, spin-polarised, 4 steps): 38 s on 16 vCPUs (AMD EPYC)"}, {"method": "PBEsol", "program": "our DFT code", "notes": ["Its formation energy is from hcp Gd (space group P6_3/mmc, antiferromagnetic in PBEsol, unlike the real metal) and fcc Al (space group Fm-3m)."], "values": {"formation energy": -0.543}, "magnetic_order": "ferromagnetic", "vCPU_hours": 0.26, "longest_run": "Our DFT code, PBEsol single point (12 atoms, 216 k-points, spin-polarised, light settings): 20 s on 4 vCPUs (AMD EPYC)"}, {"method": "revPBE", "program": "our DFT code", "values": {"formation energy": -0.523}, "magnetic_order": "ferromagnetic", "vCPU_hours": 0.58, "longest_run": "Our DFT code, revPBE relaxation (12 atoms, 512 k-points, spin-polarised, 4 steps): 28 s on 16 vCPUs (Intel Xeon)"}, {"method": "RPBE", "program": "our DFT code", "values": {"formation energy": -0.519}, "magnetic_order": "ferromagnetic", "vCPU_hours": 0.59, "longest_run": "Our DFT code, RPBE single point (24 atoms, 256 k-points, spin-polarised): 38 s on 16 vCPUs (Intel Xeon)"}], "GGAs with dispersion forces": [{"method": "BEEF-vdW", "program": "VASP 6.6.1", "values": {"formation energy": -0.529}, "magnetic_order": "ferromagnetic", "notes_on_the_results": {"notes": ["Its formation energy is from hcp Gd (space group P6_3/mmc, antiferromagnetic in BEEF-vdW, unlike the real metal) and fcc Al (space group Fm-3m)."]}}, {"method": "optB86b-vdW", "program": "VASP 6.6.1", "values": {"formation energy": -0.551}, "magnetic_order": "ferromagnetic", "notes_on_the_results": {"notes": ["Its formation energy is from hcp Gd (space group P6_3/mmc, antiferromagnetic in optB86b-vdW, unlike the real metal) and fcc Al (space group Fm-3m)."]}}, {"method": "optB88-vdW", "program": "VASP 6.6.1", "values": {"formation energy": -0.552}, "magnetic_order": "ferromagnetic", "notes_on_the_results": {"notes": ["Its formation energy is from hcp Gd (space group P6_3/mmc, antiferromagnetic in optB88-vdW, unlike the real metal) and fcc Al (space group Fm-3m)."]}}, {"method": "PBE+D3", "program": "our DFT code", "values": {"formation energy": -0.552}, "magnetic_order": "ferromagnetic", "vCPU_hours": 0.63, "longest_run": "Our DFT code, PBE+D3 single point (24 atoms, 256 k-points, spin-polarised): 41 s on 16 vCPUs (Intel Xeon)", "notes_on_the_results": {"notes": ["Its formation energy is from hcp Gd (space group P6_3/mmc, antiferromagnetic in PBE+D3, unlike the real metal) and fcc Al (space group Fm-3m)."]}}, {"method": "rev-vdW-DF2", "program": "VASP 6.6.1", "values": {"formation energy": -0.545}, "magnetic_order": "ferromagnetic", "notes_on_the_results": {"notes": ["Its formation energy is from hcp Gd (space group P6_3/mmc, antiferromagnetic in rev-vdW-DF2, unlike the real metal) and fcc Al (space group Fm-3m)."]}}, {"method": "revPBE+D3", "program": "our DFT code", "values": {"formation energy": -0.559}, "magnetic_order": "ferromagnetic", "vCPU_hours": 0.47, "longest_run": "Our DFT code, revPBE+D3 relaxation (24 atoms, 96 k-points, spin-polarised, 4 steps): 21 s on 16 vCPUs (Intel Xeon)", "notes_on_the_results": {"notes": ["Its formation energy is from hcp Gd (space group P6_3/mmc, antiferromagnetic in revPBE+D3, unlike the real metal) and fcc Al (space group Fm-3m)."]}}, {"method": "rVV10", "program": "VASP 6.6.1", "values": {"formation energy": -0.526}, "magnetic_order": "ferromagnetic", "notes_on_the_results": {"notes": ["Its formation energy is from hcp Gd (space group P6_3/mmc, antiferromagnetic in rVV10, unlike the real metal) and fcc Al (space group Fm-3m)."]}}, {"method": "vdW-DF-cx", "program": "VASP 6.6.1", "values": {"formation energy": -0.552}, "magnetic_order": "ferromagnetic", "notes_on_the_results": {"notes": ["Its formation energy is from hcp Gd (space group P6_3/mmc, antiferromagnetic in vdW-DF-cx, unlike the real metal) and fcc Al (space group Fm-3m)."]}}, {"method": "vdW-DF2", "program": "VASP 6.6.1", "values": {"formation energy": -0.511}, "magnetic_order": "ferromagnetic", "notes_on_the_results": {"notes": ["Its formation energy is from hcp Gd (space group P6_3/mmc, antiferromagnetic in vdW-DF2, unlike the real metal) and fcc Al (space group Fm-3m)."]}}, {"method": "vdW-DF3-opt2", "program": "VASP 6.6.1", "values": {"formation energy": -0.546}, "magnetic_order": "ferromagnetic", "notes_on_the_results": {"notes": ["Its formation energy is from hcp Gd (space group P6_3/mmc, antiferromagnetic in vdW-DF3-opt2, unlike the real metal) and fcc Al (space group Fm-3m)."]}}], "meta-GGAs": [{"method": "LAK", "program": "VASP 6.6.1", "values": {"formation energy": -0.537}, "magnetic_order": "ferromagnetic"}, {"method": "r²SCAN", "program": "our DFT code", "values": {"formation energy": -0.569, "cohesive energy": 4.3}, "magnetic_order": "ferromagnetic", "vCPU_hours": 0.58, "longest_run": "Our DFT code, r²SCAN single point (24 atoms, 256 k-points, spin-polarised): 34 s on 16 vCPUs (AMD EPYC)"}, {"method": "r²SCAN", "program": "VASP 6.6.1", "values": {"formation energy": -0.567, "cohesive energy": 4.31}, "magnetic_order": "ferromagnetic"}, {"method": "r²SCAN+D3", "program": "our DFT code", "values": {"formation energy": -0.579}, "magnetic_order": "ferromagnetic", "vCPU_hours": 0.55, "longest_run": "Our DFT code, r²SCAN+D3 single point (24 atoms, 256 k-points, spin-polarised): 35 s on 16 vCPUs (AMD EPYC)"}, {"method": "r²SCAN+D4", "program": "our DFT code", "values": {"formation energy": -0.573}, "magnetic_order": "ferromagnetic", "vCPU_hours": 0.66, "longest_run": "Our DFT code, r²SCAN+D4 relaxation (24 atoms, 90 k-points, spin-polarised, 4 steps): 51 s on 16 vCPUs (AMD EPYC)"}, {"method": "r²SCAN+rVV10", "program": "our DFT code", "values": {"formation energy": -0.577, "cohesive energy": 4.5}, "magnetic_order": "ferromagnetic", "vCPU_hours": 0.6, "longest_run": "Our DFT code, r²SCAN+rVV10 single point (24 atoms, 256 k-points, spin-polarised): 28 s on 16 vCPUs (AMD EPYC)"}], "hybrid functionals": [{"method": "B3LYP", "program": "our DFT code", "values": {"formation energy": -0.583}, "magnetic_order": "ferromagnetic, undecided", "vCPU_hours": 5.0, "longest_run": "Our DFT code, B3LYP relaxation (12 atoms, 64 k-points, spin-polarised, 5 steps): 6.9 min on 16 vCPUs (AMD EPYC)"}, {"method": "HSE06", "program": "our DFT code", "values": {"formation energy": -0.568}, "magnetic_order": "ferromagnetic, undecided", "vCPU_hours": 4.0, "longest_run": "Our DFT code, HSE06 relaxation (12 atoms, 64 k-points, spin-polarised, 4 steps): 5.7 min on 16 vCPUs (Intel Xeon)"}, {"method": "HSE06+D3", "program": "our DFT code", "values": {"formation energy": -0.612}, "magnetic_order": "ferromagnetic, undecided", "vCPU_hours": 3.4, "longest_run": "Our DFT code, HSE06+D3 relaxation (12 atoms, 64 k-points, spin-polarised, 5 steps): 5.0 min on 16 vCPUs (AMD EPYC)"}, {"method": "HSEsol", "program": "our DFT code", "values": {"formation energy": -0.586}, "magnetic_order": "ferromagnetic, undecided", "vCPU_hours": 4.0, "longest_run": "Our DFT code, HSEsol relaxation (12 atoms, 64 k-points, spin-polarised, 4 steps): 5.6 min on 16 vCPUs (AMD EPYC)"}, {"method": "PBE0", "program": "our DFT code", "values": {"formation energy": -0.58}, "magnetic_order": "ferromagnetic, undecided", "vCPU_hours": 4.5, "longest_run": "Our DFT code, PBE0 relaxation (12 atoms, 64 k-points, spin-polarised, 4 steps): 6.1 min on 16 vCPUs (AMD EPYC)"}, {"method": "r²SCAN0", "program": "our DFT code", "notes": ["Its formation energy is from hcp Gd (space group P6_3/mmc, antiferromagnetic in the lowest state that our search found in r²SCAN0, unlike the real metal) and fcc Al (space group Fm-3m)."], "values": {"formation energy": -0.583}, "magnetic_order": "antiferromagnetic, undecided", "vCPU_hours": 3.6, "longest_run": "Our DFT code, r²SCAN0 relaxation (12 atoms, 64 k-points, spin-polarised, 4 steps): 4.7 min on 16 vCPUs (AMD EPYC)"}, {"method": "r²SCANh", "program": "our DFT code", "values": {"formation energy": -0.574}, "magnetic_order": "ferromagnetic, undecided", "vCPU_hours": 4.1, "longest_run": "Our DFT code, r²SCANh relaxation (12 atoms, 64 k-points, spin-polarised, 4 steps): 6.6 min on 16 vCPUs (Intel Xeon)"}]}, "without_a_value": [{"methods": ["SCAN in VASP"], "why": "Our set-up doesn't run it."}, {"methods": ["revTPSS in VASP"], "why": "Our set-up doesn't run it."}, {"methods": ["MS2 in VASP"], "why": "Our set-up doesn't run it."}, {"methods": ["OFR2 in VASP"], "why": "Our set-up doesn't run it."}]}